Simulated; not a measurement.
{"material": "amorphous SiO₂/largely crystalline HfO₂ with an oxide layer of 75% Ga and 25% Ti", "family": "dipole layers between amorphous silica and largely crystalline hafnia", "design": {"dopant": "Ga", "codopant": "Ti", "share": 25}, "added_cations_1e14_per_cm2": {"Ga": 5.44, "Ti": 1.81}, "method": "Learned potentials made this structure. NEP89 quenched the two films, and PET-MAD relaxed them, and then, with every mass set to 25 u, melted the middle of the stack at 5000 K, held it at 3200 K for 4.5 ps, cooled it to 1400 K in 9 ps and then to 100 K, and relaxed it. r²SCAN at 500 eV (PAW, Γ point, dipole correction) then relaxed it for up to 12 steps, towards 0.12 eV/Å. Atoms tagged 0 stayed where the potentials put them, and those tagged 2 moved as one body. The undoped stacks' and crystalline oxides' values were calculated beforehand in the DFT code, with the same PAW files. A threshold shift is the vacuum step of a blank, which is the same stack with a layer of HfO₂, less this stack's.", "check_against_measurements": "This method missed its check: for six elements, differences between mean shifts were 0.32 V off, where 0.25 was allowed and predicting no change gives 0.44. That supports a large change's direction, and not its size. The other quantities are unchecked. No measured shift was compared for Ga. Measured with Ti alone, in other stacks: about +0.25 V for 1 nm of its oxide (Maeng et al., Applied Physics Letters 96, 082905, 2010).", "limits": "There is no silicon channel, gate metal or fixed charge, and the layer was put at the interface by hand. The potentials have no explicit long-range electrostatics. PET-MAD's energies favour large dipoles more than r²SCAN's do, so it probably exaggerates differences between layers. The slab's free faces can set its gap. The melt's height is fixed by an assumed volume for each oxide, which the added thickness mostly repeats.", "note": "This is one small glass. Its step scatters from glass to glass by 0.6 to 1.2 V, depending on the layer, so only the mean of many is a prediction. A state's shares are as the DFT code divides it among the atoms, and another division would give other shares.", "zero_of_the_shifts": "The blank only adds HfO₂ to HfO₂, which should shift nothing, yet its vacuum step lies 0.26 ± 0.05 V from that of the stack with no layer, for an unknown cause. So the zero of these shifts is unsure by about that much, and those from the blank were mostly more negative than the measured ones.", "threshold_shift_of_all_cells_V": {"mean": 0.077, "standard_error": 0.066, "cells": 128, "mean_from_the_stack_with_no_layer": 0.342}, "r2SCAN": {"vacuum_step_hafnia_less_silica_eV": 0.183, "slab_gap_eV": 2.882, "highest_filled_state_shares": {"O": 0.96, "Si": 0.0, "Hf": 0.04, "Ti": 0.0, "Ga": 0.0}, "lowest_empty_state_shares": {"O": 0.42, "Si": 0.04, "Hf": 0.04, "Ti": 0.33, "Ga": 0.17}, "threshold_shift_V": -2.044, "largest_force_left_eV_per_angstrom": 0.119, "dopants": {"Ga": {"effective_coordination_number": 3.82, "oxygen_bond_angstrom": 1.844, "share_of_its_oxygens_on_Si": 0.29, "share_of_its_oxygens_on_Hf": 0.59}, "Ti": {"effective_coordination_number": 4.5, "oxygen_bond_angstrom": 1.87, "share_of_its_oxygens_on_Si": 0.33, "share_of_its_oxygens_on_Hf": 0.56}}, "Si_O_Si_bridges": 43, "oxygens_on_one_Si": 10, "O_O_bonds": 0}, "structure_from_the_learned_potentials": {"cell_angstrom": [10.5, 10.5, 29.0], "elements": "O O O O Si O Si O O O O O Si O O Si Si Si O Si Si O O O Si O Si O O Si O O O Si O O O O O Si Si O O Si O O O O O Si Si O O O O O O Si Si O Si O O O Si Si O O Si O O Si O Hf Hf O O O O O O O O O O O O Hf O O Hf Hf O O O Hf Hf O O Hf O Hf Hf O Hf Hf Hf Hf O O Hf O Hf O O O O O O O O O O Hf O O O O Hf Hf Hf Hf O O O O Hf O Hf O O Hf O O O Ti Ga Ga O O O O O O O O Ga Ga Ga O Ga O O O Ti", "tags": "010011110010000101000110111100010010000011101100100010111111000110101101212112222211122112221222111211121121112222121111211121222112122222212111111111111111111111111", "positions_angstrom": [[7.958, 3.794, 7.822], [6.245, 8.634, 10.237], [5.118, 6.359, 5.522], [9.864, 5.05, 6.271], [2.843, 9.908, 9.601], [0.712, 2.851, 9.921], [1.731, 5.8, 12.409], [7.277, 10.078, 12.294], [9.252, 0.925, 7.973], [0.346, 1.408, 5.84], [4.691, 2.938, 12.043], [6.62, 9.999, 7.836], [1.799, 3.466, 8.784], [5.679, 4.941, 7.611], [5.818, 0.955, 5.663], [8.665, 4.872, 14.372], [1.825, 1.175, 6.518], [6.328, 8.85, 11.857], [1.164, 7.209, 6.729], [4.845, 2.131, 6.214], [5.746, 4.946, 5.978], [6.306, 3.578, 9.89], [7.144, 2.361, 12.068], [1.703, 10.051, 6.523], [2.027, 2.249, 10.682], [4.712, 6.222, 13.984], [6.145, 6.031, 13.286], [6.22, 4.979, 12.052], [5.318, 7.782, 7.851], [0.31, 5.913, 7.303], [3.46, 8.271, 6.177], [2.33, 4.691, 13.376], [8.858, 8.914, 9.002], [5.643, 9.071, 8.785], [2.338, 9.341, 11.114], [2.117, 8.838, 8.602], [7.311, 4.863, 5.513], [4.976, 3.59, 5.462], [1.847, 2.175, 7.806], [2.095, 8.552, 7.004], [9.537, 7.543, 9.576], [0.323, 9.406, 12.794], [8.098, 0.785, 10.227], [9.296, 1.217, 6.344], [7.121, 5.413, 14.442], [3.006, 3.425, 9.885], [4.357, 10.012, 9.103], [9.771, 6.56, 8.328], [8.851, 6.634, 10.775], [6.4, 3.652, 8.295], [5.002, 7.804, 6.251], [8.697, 2.614, 5.768], [4.844, 9.4, 12.359], [8.28, 0.032, 5.794], [0.033, 10.46, 10.24], [9.355, 1.085, 12.664], [0.715, 5.257, 11.237], [9.173, 0.027, 9.304], [7.99, 1.003, 11.837], [8.966, 4.957, 12.754], [6.719, 10.214, 6.198], [3.318, 1.574, 5.94], [5.481, 2.404, 7.724], [2.046, 2.053, 12.258], [0.635, 9.34, 11.247], [8.514, 4.124, 6.325], [2.493, 0.913, 9.897], [6.064, 8.851, 5.574], [6.112, 3.476, 11.483], [6.641, 7.465, 12.622], [1.253, 4.799, 8.035], [9.841, 5.909, 11.847], [6.257, 2.361, 21.715], [0.776, 7.771, 18.027], [7.722, 2.359, 23.107], [5.856, 9.711, 17.681], [5.029, 2.264, 17.639], [1.004, 5.862, 21.718], [1.004, 9.366, 21.714], [1.007, 2.365, 21.724], [8.98, 9.375, 21.517], [3.768, 7.615, 23.474], [2.525, 7.668, 18.863], [4.747, 0.252, 19.766], [9.915, 4.082, 19.816], [6.574, 4.107, 23.537], [3.731, 9.376, 21.518], [7.608, 9.61, 16.291], [6.102, 9.426, 15.019], [3.766, 4.113, 23.484], [5.144, 7.61, 22.008], [7.727, 5.858, 23.106], [5.072, 4.376, 19.853], [1.329, 7.614, 23.527], [8.982, 2.362, 21.525], [5.138, 0.612, 22.007], [6.134, 4.138, 18.077], [2.171, 4.647, 19.1], [3.93, 7.548, 16.491], [10.388, 0.615, 22.009], [10.272, 0.722, 19.877], [9.064, 9.636, 19.326], [4.233, 9.079, 18.768], [6.58, 7.61, 23.533], [3.74, 5.801, 19.417], [3.394, 2.947, 13.441], [7.727, 9.363, 23.104], [6.228, 0.968, 18.677], [10.046, 7.728, 19.792], [0.341, 7.954, 10.46], [2.476, 5.862, 23.104], [6.254, 9.361, 21.718], [2.475, 2.363, 23.112], [9.014, 4.114, 23.481], [0.562, 0.545, 15.298], [1.323, 0.612, 23.536], [9.886, 2.745, 17.536], [2.043, 2.24, 17.101], [1.926, 5.132, 16.235], [7.157, 2.799, 19.185], [9.014, 0.611, 23.482], [8.406, 8.489, 17.79], [9.101, 3.38, 14.782], [9.06, 5.873, 19.397], [6.571, 0.612, 23.533], [4.97, 7.534, 19.759], [3.765, 0.615, 23.48], [1.326, 4.116, 23.538], [10.392, 7.615, 22.005], [9.031, 2.233, 19.432], [1.032, 4.134, 17.641], [10.39, 4.111, 22.013], [7.433, 5.576, 18.483], [8.981, 5.864, 21.521], [9.019, 7.616, 23.474], [3.734, 5.86, 21.521], [2.476, 9.366, 23.102], [3.732, 2.367, 21.526], [5.139, 4.108, 22.012], [10.422, 5.925, 17.916], [6.255, 5.858, 21.722], [3.752, 5.678, 15.725], [0.282, 9.737, 17.964], [3.076, 9.195, 14.133], [2.883, 10.048, 17.14], [9.821, 0.021, 14.126], [3.772, 2.194, 16.37], [2.754, 8.724, 15.856], [4.047, 3.672, 15.26], [7.176, 3.266, 16.518], [1.091, 7.889, 15.963], [0.372, 6.712, 13.04], [9.528, 5.878, 15.263], [4.556, 5.286, 17.513], [9.112, 8.857, 14.871], [8.306, 0.719, 15.1], [1.254, 0.538, 17.024], [4.731, 10.159, 14.228], [3.279, 8.41, 12.507], [8.129, 0.73, 17.57], [10.248, 7.424, 14.777], [3.958, 1.266, 14.653], [7.676, 0.44, 19.982], [2.861, 6.806, 11.913], [8.57, 2.305, 16.166]]}, "structure_after_r2SCAN": {"cell_angstrom": [10.5, 10.5, 29.0], "elements": "O O O O Si O Si O O O O O Si O O Si Si Si O Si Si O O O Si O Si O O Si O O O Si O O O O O Si Si O O Si O O O O O Si Si O O O O O O Si Si O Si O O O Si Si O O Si O O Si O Hf Hf O O O O O O O O O O O O Hf O O Hf Hf O O O Hf Hf O O Hf O Hf Hf O Hf Hf Hf Hf O O Hf O Hf O O O O O O O O O O Hf O O O O Hf Hf Hf Hf O O O O Hf O Hf O O Hf O O O Ti Ga Ga O O O O O O O O Ga Ga Ga O Ga O O O Ti", "tags": "010011110010000101000110111100010010000011101100100010111111000110101101212112222211122112221222111211121121112222121111211121222112122222212111111111111111111111111", "positions_angstrom": [[7.958, 3.794, 7.822], [6.252, 8.615, 10.216], [5.118, 6.359, 5.522], [9.864, 5.05, 6.271], [2.843, 9.886, 9.622], [0.677, 2.818, 9.864], [1.617, 5.72, 12.281], [7.208, 10.077, 12.262], [9.252, 0.925, 7.973], [0.346, 1.408, 5.84], [4.616, 2.836, 12.004], [6.62, 9.999, 7.836], [1.799, 3.466, 8.784], [5.679, 4.941, 7.611], [5.818, 0.955, 5.663], [8.502, 4.846, 14.313], [1.825, 1.175, 6.518], [6.279, 8.829, 11.842], [1.164, 7.209, 6.729], [4.845, 2.131, 6.214], [5.746, 4.946, 5.978], [6.28, 3.582, 9.883], [7.086, 2.359, 12.042], [1.703, 10.051, 6.523], [1.96, 2.206, 10.658], [4.55, 6.287, 13.919], [5.997, 6.028, 13.251], [6.022, 4.955, 12.031], [5.318, 7.782, 7.851], [0.31, 5.913, 7.303], [3.46, 8.271, 6.177], [2.236, 4.643, 13.268], [8.858, 8.914, 9.002], [5.643, 9.071, 8.785], [2.32, 9.31, 11.118], [2.117, 8.838, 8.602], [7.311, 4.863, 5.513], [4.976, 3.59, 5.462], [1.847, 2.175, 7.806], [2.095, 8.552, 7.004], [9.521, 7.54, 9.569], [0.223, 9.324, 12.754], [8.059, 0.772, 10.198], [9.296, 1.217, 6.344], [6.95, 5.372, 14.396], [2.964, 3.415, 9.914], [4.357, 10.012, 9.103], [9.771, 6.56, 8.328], [8.787, 6.65, 10.743], [6.4, 3.652, 8.295], [5.002, 7.804, 6.251], [8.697, 2.614, 5.768], [4.76, 9.316, 12.273], [8.28, 0.032, 5.794], [0.026, 10.451, 10.233], [9.307, 1.084, 12.6], [0.567, 5.158, 11.146], [9.166, 0.025, 9.306], [7.928, 1.002, 11.805], [8.798, 4.91, 12.684], [6.719, 10.214, 6.198], [3.318, 1.574, 5.94], [5.481, 2.404, 7.724], [1.928, 1.998, 12.226], [0.619, 9.306, 11.229], [8.514, 4.124, 6.325], [2.484, 0.893, 9.881], [6.064, 8.851, 5.574], [6.019, 3.445, 11.468], [6.577, 7.428, 12.586], [1.253, 4.799, 8.035], [9.721, 5.827, 11.791], [5.934, 2.134, 21.638], [0.472, 7.591, 17.893], [7.398, 2.132, 23.031], [5.708, 9.523, 17.521], [4.78, 2.105, 17.554], [0.68, 5.634, 21.641], [0.681, 9.139, 21.638], [0.683, 2.137, 21.648], [8.656, 9.147, 21.44], [3.445, 7.388, 23.397], [2.238, 7.451, 18.653], [4.464, -0.062, 19.594], [9.635, 3.864, 19.758], [6.251, 3.88, 23.46], [3.408, 9.148, 21.441], [7.459, 9.544, 16.188], [5.984, 9.391, 14.87], [3.443, 3.886, 23.408], [4.821, 7.382, 21.931], [7.403, 5.631, 23.03], [4.754, 4.158, 19.77], [1.006, 7.387, 23.45], [8.659, 2.135, 21.448], [4.815, 0.384, 21.93], [5.88, 3.965, 18.05], [1.88, 4.45, 18.971], [3.787, 7.526, 16.477], [10.065, 0.387, 21.933], [9.984, 0.525, 19.793], [8.844, 9.43, 19.275], [4.039, 8.792, 18.502], [6.256, 7.382, 23.456], [3.441, 5.598, 19.36], [3.289, 2.894, 13.379], [7.403, 9.136, 23.027], [5.939, 0.757, 18.59], [9.782, 7.509, 19.701], [0.34, 7.933, 10.417], [2.153, 5.634, 23.027], [5.93, 9.134, 21.641], [2.152, 2.136, 23.035], [8.69, 3.886, 23.404], [0.43, 0.419, 15.234], [0.999, 0.384, 23.459], [9.64, 2.618, 17.456], [1.808, 2.147, 16.947], [1.753, 5.089, 16.146], [6.87, 2.594, 19.12], [8.69, 0.384, 23.405], [8.308, 8.378, 17.611], [8.931, 3.369, 14.762], [8.819, 5.645, 19.335], [6.248, 0.384, 23.456], [4.66, 7.317, 19.66], [3.441, 0.387, 23.404], [1.002, 3.888, 23.462], [10.068, 7.387, 21.928], [8.746, 2.038, 19.343], [0.792, 4.009, 17.474], [10.067, 3.884, 21.936], [7.176, 5.404, 18.444], [8.658, 5.637, 21.444], [8.695, 7.388, 23.397], [3.41, 5.632, 21.444], [2.152, 9.139, 23.025], [3.408, 2.139, 21.449], [4.815, 3.881, 21.935], [10.138, 5.727, 17.807], [5.932, 5.63, 21.645], [3.579, 5.628, 15.693], [0.118, 9.591, 17.889], [2.966, 9.063, 14.044], [2.727, 9.994, 17.004], [9.69, -0.03, 14.052], [3.55, 2.087, 16.273], [2.561, 8.645, 15.766], [3.868, 3.62, 15.207], [6.899, 3.174, 16.417], [0.929, 7.789, 15.845], [0.272, 6.625, 12.937], [9.365, 5.891, 15.148], [4.341, 5.182, 17.455], [8.946, 8.808, 14.726], [8.172, 0.669, 14.99], [1.066, 0.411, 16.98], [4.564, 10.095, 14.155], [3.267, 8.227, 12.464], [7.866, 0.673, 17.442], [10.112, 7.41, 14.616], [3.792, 1.2, 14.553], [7.405, 0.19, 19.84], [2.732, 6.718, 11.734], [8.324, 2.239, 16.094]]}, "run_times": ["melt and quench of 2 cells with the learned potential PET-MAD, 64 runs (165 atoms): 2,139 to 5,651 s each on 4 vCPUs (AMD EPYC, Intel Xeon).", "r²SCAN relaxation, 128 runs (165 atoms): 107 to 778 s each on 16 vCPUs (AMD EPYC, Intel Xeon).", "HSE06 single point, 4 runs (165 atoms): 545 to 797 s each on 16 vCPUs (AMD EPYC)."]}